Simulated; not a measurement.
{"formula": "BeO", "crystal": "BeO", "space_group": "P6_3mc", "property": "how much a point defect lowers the lattice thermal conductivity", "of": {"defect": "In on Be's site", "site": "2b (0.3333, 0.6667, 0.0001)", "charge": -1, "unpaired_electrons": 0, "guest's_distance_from_that_site_in_r²SCAN_Å": 0.12, "masses_amu": {"In": 114.8, "Be": 9.0}, "1e20_per_cm3_as_percent_of_the_atoms": 0.069}, "series": ["Defects on Be's site in BeO, at a charge of −1, as scatterers of heat", "In on Be's site in BeO, at each charge, as a scatterer of heat", "In on Be's site in different crystals, at a charge of −1, as a scatterer of heat"], "method": {"programs": "VASP 6.6.1 for the forces, phono3py 4.13 for three-phonon scattering and the Boltzmann equation, FourPhonon 1.3 for four-phonon scattering, and our own scripts for the sum over the three lowest branches, isotope scattering (by Tamura's formula), relaxations, force constants and T-matrix", "steps": ["The defect's spin and starting structure were taken from a separate search of ours in VASP, among several structures. By that search's energies in r²SCAN, set against HSE06's band edges, this is its stable charge for Fermi levels from 6.8 to 9.14 eV above the valence-band top, in a gap of 9.56 eV.", "It was relaxed in r²SCAN in supercells of 72 and 192 sites, and from r²SCAN's structure in HSE06 and in PBEsol in 72, each at that method's own lattice constants, in a uniform background charge. Since one k-point can distort a defect in the small supercell, r²SCAN relaxed it there with 3 symmetric ones, and the force that one alone then leaves was taken out of the other two methods' relaxations. Its distances and stretching constants are given for the large supercell in r²SCAN, and for the small one in the other two.", "In each of those, force constants were calculated for the guest and its first neighbours, and for any far-moved or spin-bearing atoms and their neighbours, by moves of ±0.02 Å, with symmetry used for equivalent atoms. In r²SCAN's small supercell that was done for the nearest 19 atoms, out to about the second neighbours, and every method takes the outer ones' part from there. HSE06 and PBEsol take the change from the small supercell to the large one from r²SCAN. Further out, to about 7 Å, the change in the force constants comes from the defect's strain and the pure crystal's third-order constants.", "Each phonon's rate of scattering is the T-matrix's, which holds to all orders for one defect in an endless crystal (after Mingo and others, 2010). It's averaged over the defect's orientations, multiplied by the concentration, and added to the phonon's other rates. A rate that is given for a frequency is a weighted mean over the phonons within about 12% of it, each scaled to it as the fourth power (or within about 20% and as the square, for the pure crystal's). So near a sharp resonance it can be far from the rate at that very frequency. Mass and bonds interfere, so their separate parts don't add up to the whole. A resonance here is a frequency at which one scattering channel's phase shift rises through an odd multiple of π/2, where that channel scatters as strongly as it can. It may be sharp or very broad, and is counted only if the shift goes on by at least 0.1π before it falls back. The shifts are found with the crystal's spectrum smoothed over about 0.2% of its highest frequency, so a resonance that needs a sharper feature of that spectrum, such as a flat band's edge, isn't counted. In 200 tests on coarser grids of frequencies and wavevectors, 96% gave the same result within 3%. In the others the lowest resonance moved by up to 60%, or was found on only one grid.", "The pure crystal was relaxed in each method, at 0 K and with no thermal expansion. HSE06's was relaxed in r²SCAN with the hybrid's change in the forces and stress added, as found in a supercell of 72 atoms.", "Its harmonic force constants come from moving each atom by ±0.02 Å, in r²SCAN in a supercell of 192 atoms. HSE06's and PBEsol's are those, plus the method's own difference from r²SCAN in 72 atoms. Each supercell has one k-point, away from Γ, and a cutoff of 420 eV. The dipoles' long-range part has VASP's Born charges in PBEsol, and the electronic permittivity in r²SCAN from our DFT code. It's multiplied by 0.97 in HSE06 and 0.87 in PBEsol, as fitted to their distant force constants.", "Its third- and fourth-order constants were fitted to the forces in small, randomly shaken supercells, in r²SCAN and in PBEsol. HSE06 has no fit of its own. It takes r²SCAN's, with the third order multiplied by 1.06, the ratio of the two methods' cubic forces in one shaken supercell.", "The conductivity is the lattice's alone, with three-phonon, four-phonon and natural isotope scattering, and is a mean over directions unless one is named. Relaxation times were summed over a mesh of 10,625 wavevectors, except in the three lowest branches, which our own script summed over 6,000 distinct ones that crowd towards Γ. There the three- and four-phonon rates are interpolated, with the three-phonon ones near Γ calculated on meshes two and four times as fine. For longer waves than were calculated, both are taken to fall as the square of the frequency. What the full solution of the Boltzmann equation adds to the relaxation times' result was taken from a mesh of 2,025 wavevectors, and the tunnelling between branches was added."], "known_error": "This method missed our pass mark against measurements at 300 K. For 11 impurities that give few free carriers, r²SCAN's added thermal resistivity is typically off by a factor of 1.6, either way, where the mark was 1.5. The worst three are off by 2.5 to 3, and the conductivity itself typically by 22%. Of 21 pairs of their samples that differ clearly, 15 are in the right order. A twelfth impurity gave no result. No oxide is in that check. It's much worse for dopants that give free carriers. For five in Si, 3C-SiC and GaN, the measured added resistivity is typically four times r²SCAN's, and can be far more, probably because the carriers' own scattering is left out. So these values aren't those of a crystal with that many free carriers. The change in the force constants is cut off beyond the nearest atoms, in every method alike. Against r²SCAN's own forces for a frozen sound wave, on ten dopants, that put the bonds' part of the scattering off by about 10% in the middle of the acoustic band, and by a typical factor of 1.5 (2.7 at worst) at the lowest frequencies tested, either way. Against published calculations of 12 defects, r²SCAN's added resistivity is within 40% for nine. For three shallow dopants it's about two to four times smaller than theirs, which we haven't explained."}, "results": {"r²SCAN": {"mean_conductivity_at_300_K_without_free_carriers_W_per_m_K": {"pure": 348, "1e17 per cm³": 346, "1e18 per cm³": 333, "1e19 per cm³": 258, "1e20 per cm³": 96.4, "1e21 per cm³": 20.4}, "defects_per_cm3_that_lower_it_by": {"a tenth": 2.7e+18, "half": 3.3e+19}, "with_1e20_defects_per_cm3": {"fall_at_300_K_percent": 72, "added_thermal_resistivity_at_300_K_m_K_per_kW": 7.5, "conductivity_at_300_K_with_part_of_the_scattering_W_per_m_K": {"the change of mass alone": 180, "the change of the bonds alone": 122}, "other_conductivities_W_per_m_K": {"across c, at 300 K": {"pure": 346, "with_defects": 93.0}, "along c, at 300 K": {"pure": 353, "with_defects": 103}, "at 200 K": {"pure": 692, "with_defects": 108}, "at 400 K": {"pure": 228, "with_defects": 86.7}, "at 600 K": {"pure": 131, "with_defects": 68.9}, "with boundaries that limit free paths to 20 nm, at 300 K": {"pure": 55.0, "with_defects": 35.5}, "with boundaries that limit free paths to 100 nm, at 300 K": {"pure": 155, "with_defects": 62.7}, "with boundaries that limit free paths to 1000 nm, at 300 K": {"pure": 291, "with_defects": 82.9}}, "below_which_half_of_the_heat_is_carried_by_relaxation_times_at_300_K": {"frequency_THz": {"pure": 11}, "free_path_nm": {"pure": 87}}, "mean_scattering_rates_of_phonons_at_300_K_per_ns": {"3 THz": {"by_the_defects": 350, "by_their_mass_alone": 21, "by_their_bonds_alone": 4.1, "in_the_pure_crystal": 11}, "4 THz": {"by_the_defects": 380, "by_their_mass_alone": 310, "by_their_bonds_alone": 17, "in_the_pure_crystal": 22}, "6 THz": {"by_the_defects": 86, "by_their_mass_alone": 140, "by_their_bonds_alone": 270, "in_the_pure_crystal": 56}, "8 THz": {"by_the_defects": 160, "by_their_mass_alone": 58, "by_their_bonds_alone": 210, "in_the_pure_crystal": 85}, "12 THz": {"by_the_defects": 210, "by_their_mass_alone": 48, "by_their_bonds_alone": 190, "in_the_pure_crystal": 73}, "16 THz": {"by_the_defects": 240, "by_their_mass_alone": 59, "by_their_bonds_alone": 230, "in_the_pure_crystal": 89}}}, "lowest_resonance": {"frequency_THz": 3.3}, "the_guest's_neighbours": [{"to": "3 O", "distance_Å": 2.14, "stretching_constant_eV_per_Å2": 9.6}, {"to": "1 O", "distance_Å": 2.33, "stretching_constant_eV_per_Å2": 4.9}], "Be's_neighbours_in_the_pure_crystal": [{"to": "3 O", "distance_Å": 1.64, "stretching_constant_eV_per_Å2": 5.0}, {"to": "1 O", "distance_Å": 1.65, "stretching_constant_eV_per_Å2": 4.6}], "principal_stiffnesses_against_moving_that_atom_alone_eV_per_Å2": {"In": [17.2, 17.8, 17.8], "Be in the pure crystal": [15.8, 16.9, 16.9]}}, "HSE06": {"mean_conductivity_at_300_K_without_free_carriers_W_per_m_K": {"pure": 377, "1e17 per cm³": 375, "1e18 per cm³": 361, "1e19 per cm³": 279, "1e20 per cm³": 104, "1e21 per cm³": 22.0}, "defects_per_cm3_that_lower_it_by": {"a tenth": 2.7e+18, "half": 3.3e+19}, "with_1e20_defects_per_cm3": {"fall_at_300_K_percent": 73, "added_thermal_resistivity_at_300_K_m_K_per_kW": 7.0, "conductivity_at_300_K_with_part_of_the_scattering_W_per_m_K": {"the change of mass alone": 188, "the change of the bonds alone": 131}, "other_conductivities_W_per_m_K": {"across c, at 300 K": {"pure": 374, "with_defects": 100}, "along c, at 300 K": {"pure": 385, "with_defects": 111}, "at 200 K": {"pure": 749, "with_defects": 116}, "at 400 K": {"pure": 249, "with_defects": 93.6}, "at 600 K": {"pure": 146, "with_defects": 75.3}, "with boundaries that limit free paths to 20 nm, at 300 K": {"pure": 56.8, "with_defects": 36.7}, "with boundaries that limit free paths to 100 nm, at 300 K": {"pure": 162, "with_defects": 65.7}, "with boundaries that limit free paths to 1000 nm, at 300 K": {"pure": 312, "with_defects": 87.5}}, "below_which_half_of_the_heat_is_carried_by_relaxation_times_at_300_K": {"frequency_THz": {"pure": 11}, "free_path_nm": {"pure": 92}}, "mean_scattering_rates_of_phonons_at_300_K_per_ns": {"3 THz": {"by_the_defects": 310, "by_their_mass_alone": 19, "by_their_bonds_alone": 3.8, "in_the_pure_crystal": 12}, "4 THz": {"by_the_defects": 390, "by_their_mass_alone": 260, "by_their_bonds_alone": 15, "in_the_pure_crystal": 22}, "6 THz": {"by_the_defects": 84, "by_their_mass_alone": 160, "by_their_bonds_alone": 250, "in_the_pure_crystal": 51}, "8 THz": {"by_the_defects": 150, "by_their_mass_alone": 62, "by_their_bonds_alone": 210, "in_the_pure_crystal": 75}, "12 THz": {"by_the_defects": 210, "by_their_mass_alone": 49, "by_their_bonds_alone": 190, "in_the_pure_crystal": 73}, "16 THz": {"by_the_defects": 240, "by_their_mass_alone": 69, "by_their_bonds_alone": 220, "in_the_pure_crystal": 85}}}, "lowest_resonance": {"frequency_THz": 3.3}, "the_guest's_neighbours": [{"to": "3 O"}, {"to": "1 O", "distance_Å": 2.33, "stretching_constant_eV_per_Å2": 4.7}], "Be's_neighbours_in_the_pure_crystal": [{"to": "3 O", "distance_Å": 1.64, "stretching_constant_eV_per_Å2": 5.5}, {"to": "1 O", "distance_Å": 1.65, "stretching_constant_eV_per_Å2": 5.1}], "principal_stiffnesses_against_moving_that_atom_alone_eV_per_Å2": {"In": [17.2, 18.1, 18.1], "Be in the pure crystal": [16.7, 17.8, 17.8]}}, "PBEsol": {"mean_conductivity_at_300_K_without_free_carriers_W_per_m_K": {"pure": 366, "1e17 per cm³": 365, "1e18 per cm³": 351, "1e19 per cm³": 275, "1e20 per cm³": 106, "1e21 per cm³": 22.7}, "defects_per_cm3_that_lower_it_by": {"a tenth": 2.9e+18, "half": 3.5e+19}, "with_1e20_defects_per_cm3": {"fall_at_300_K_percent": 71, "added_thermal_resistivity_at_300_K_m_K_per_kW": 6.7, "conductivity_at_300_K_with_part_of_the_scattering_W_per_m_K": {"the change of mass alone": 181, "the change of the bonds alone": 133}, "other_conductivities_W_per_m_K": {"across c, at 300 K": {"pure": 362, "with_defects": 102}, "along c, at 300 K": {"pure": 376, "with_defects": 114}, "at 200 K": {"pure": 738, "with_defects": 120}, "at 400 K": {"pure": 241, "with_defects": 94.3}, "at 600 K": {"pure": 140, "with_defects": 74.6}, "with boundaries that limit free paths to 20 nm, at 300 K": {"pure": 55.7, "with_defects": 36.5}, "with boundaries that limit free paths to 100 nm, at 300 K": {"pure": 158, "with_defects": 65.7}, "with boundaries that limit free paths to 1000 nm, at 300 K": {"pure": 301, "with_defects": 87.9}}, "below_which_half_of_the_heat_is_carried_by_relaxation_times_at_300_K": {"frequency_THz": {"pure": 10}, "free_path_nm": {"pure": 91}}, "mean_scattering_rates_of_phonons_at_300_K_per_ns": {"3 THz": {"by_the_defects": 500, "by_their_mass_alone": 23, "by_their_bonds_alone": 4.1, "in_the_pure_crystal": 12}, "4 THz": {"by_the_defects": 330, "by_their_mass_alone": 340, "by_their_bonds_alone": 18, "in_the_pure_crystal": 22}, "6 THz": {"by_the_defects": 81, "by_their_mass_alone": 140, "by_their_bonds_alone": 260, "in_the_pure_crystal": 49}, "8 THz": {"by_the_defects": 150, "by_their_mass_alone": 57, "by_their_bonds_alone": 190, "in_the_pure_crystal": 70}, "12 THz": {"by_the_defects": 210, "by_their_mass_alone": 55, "by_their_bonds_alone": 180, "in_the_pure_crystal": 74}, "16 THz": {"by_the_defects": 220, "by_their_mass_alone": 69, "by_their_bonds_alone": 210, "in_the_pure_crystal": 94}}}, "lowest_resonance": {"frequency_THz": 3.1}, "the_guest's_neighbours": [{"to": "3 O"}, {"to": "1 O", "distance_Å": 2.32, "stretching_constant_eV_per_Å2": 5.0}], "Be's_neighbours_in_the_pure_crystal": [{"to": "3 O", "distance_Å": 1.65, "stretching_constant_eV_per_Å2": 5.6}, {"to": "1 O", "distance_Å": 1.65, "stretching_constant_eV_per_Å2": 5.1}], "principal_stiffnesses_against_moving_that_atom_alone_eV_per_Å2": {"In": [16.4, 16.7, 16.7], "Be in the pure crystal": [16.0, 17.0, 17.0]}}}, "structure": {"host": {"cell_in_Å": {"r²SCAN": {"a": 2.693, "c": 4.374}, "HSE06": {"a": 2.684, "c": 4.36}, "PBEsol": {"a": 2.694, "c": 4.376}}, "sites_in_r²SCAN": [["Be", "2b", 0.3333, 0.6667, 0.0001], ["O", "2b", 0.3333, 0.6667, 0.3779]], "starting_structure": "a measured one from the Crystallography Open Database"}, "the_guest's_place_in_r²SCAN_as_fractions_of_the_cell": [0.334, 0.667, 0.028], "nearby_atoms_in_r²SCAN_in_Å_from_the_guest_with_x_along_a_and_y_in_the_plane_of_a_and_b": [["In", 0.0, 0.0, 0.0], ["O", 1.7, -0.98, -0.87], ["O", 0.0, 1.96, -0.87], ["O", -1.7, -0.98, -0.87], ["O", 0.0, 0.0, 2.33], ["Be", 1.39, -0.8, 2.2], ["Be", 0.0, 1.6, 2.2], ["Be", -1.39, -0.8, 2.2], ["Be", -1.35, 2.4, -0.14], ["Be", 1.4, -2.37, -0.14], ["Be", 2.75, -0.03, -0.14], ["Be", 1.35, 2.4, -0.14], ["Be", -2.75, -0.03, -0.14], ["Be", -1.4, -2.37, -0.14], ["O", 0.0, 0.0, -2.83], ["Be", 1.42, -0.82, -2.4], ["Be", 0.0, 1.64, -2.4], ["Be", -1.42, -0.82, -2.4]]}, "notes": {"on all the methods": ["These values are for this defect alone, spread at random, with no clusters or precipitates. The higher concentrations may be far more than the crystal can dissolve.", "A charged defect comes with free carriers or with other defects that balance its charge, and their own scattering is left out, as is any heat that carriers conduct. For a shallow dopant, the free carriers can scatter more than the dopant does.", "The charge's pull on the ions is included only within the supercell. In 16 tests in r²SCAN, carrying it on to 11 Å by Coulomb's law typically raised the added resistivity by about 10% (from −4 to +21%), so it's probably a little low here, unless other charges screen that pull. The rates at the lowest frequencies typically rose by half, and at most nearly threefold, while some others fell. In 56 more tests it moved the lowest resonance by over 10% in about a tenth, and at most by a factor of two.", "Spin–orbit coupling is left out.", "In r²SCAN, the added resistivity at 1e20 per cm³ changes by 1.2% without the finest mesh of wavevectors, by relaxation times, and by under 0.1% if the second neighbours' own force constants come from the strain alone.", "In the small supercell, one k-point leaves a force of up to 0.10 eV/Å in r²SCAN on the structure that was relaxed with several. So the defect feels its periodic images strongly there, and the other methods' differences from r²SCAN are less sure.", "The pure crystal's own force constants and scattering rates were calculated once beforehand, in 112 core-hours, which the runs below leave out.", "VASP prints its BRMIX warning once in a charged cell's first, rough run, since that starts from neutral atoms' density. That one is harmless."]}, "run_times": ["r²SCAN relaxation in VASP (72 atoms): 514 s on 32 vCPUs (AMD EPYC).", "r²SCAN relaxation in VASP, 2 runs (72 to 192 atoms): 56 to 1,361 s each on 16 vCPUs (AMD EPYC).", "r²SCAN force constants in VASP, 5 runs (72 to 192 atoms): 800 to 2,185 s each on 16 vCPUs (AMD EPYC, Intel Xeon).", "the change in the force constants, and the supercell's stability, 4 runs: 2 s each on 4 vCPUs (AMD EPYC, Intel Xeon).", "the T-matrix, and the Boltzmann equation in phono3py, 3 runs: 228 to 310 s each on 16 vCPUs (AMD EPYC, Intel Xeon).", "the scattering's phase shifts, for any resonances, 3 runs: 58 to 102 s each on 16 vCPUs (AMD EPYC).", "HSE06 relaxation in VASP (72 atoms): 385 s on 16 vCPUs (AMD EPYC).", "HSE06 force constants in VASP (72 atoms): 1,984 s on 16 vCPUs (AMD EPYC).", "PBEsol relaxation in VASP (72 atoms): 126 s on 16 vCPUs (AMD EPYC).", "PBEsol force constants in VASP (72 atoms): 567 s on 16 vCPUs (AMD EPYC)."]}